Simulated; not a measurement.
{"formula": "Y2MnCoSi2", "space_group": "P-4m2", "property": "magnetic ground state among collinear orders", "method": {"name": "r²SCAN", "program": "dft", "known_error": "On metals of V to Ni other than oxides and halides in our tests, it told rightly whether a magnet has a net moment or is an antiferromagnet in 82 of 96, made strong magnets' net moments 14% too large on average, and gave moments to 13 of 22 that have no magnetic order. Its competing phases and elements may have used any of our builds. Put on one zero, their energies agreed within 0.13 meV per atom in nine of ten, but about one magnetic run in fifty ended in another state."}, "notes": ["The moments are spins alone, and a site's is that within a sphere whose radius is about 0.4 of its atom's shortest bond.", "Moments that are too large can reverse the polarisation's sign, as they do in iron.", "r²SCAN puts the magnetic metals Cr, Fe and Co too low in energy beside many of their compounds, so one that has been made can seem unstable, most of all where that element is among its competing phases.", "In our tests r²SCAN made most magnetic metals' net moments too large, a few by over half. A weak moment can be several times too large, and even a large one may not be real."], "caution": "Some of these results are doubtful; see the notes after them.", "structure": {"cell": {"a": 3.978, "c": 6.967}, "sites": [["Y", "2g", 0, 0.5, 0.3298], ["Mn", "1a", 0, 0, 0], ["Co", "1b", 0.5, 0.5, 0], ["Si", "2g", 0, 0.5, 0.7962]], "relaxed_in": "r²SCAN", "starting_structure": "a calculated one from the Open Quantum Materials Database"}, "values": {"magnetic_order": "ferrimagnetic", "kind_of_order_is_decided_in_this_method": true, "net_moment_μB_per_formula_unit": 2.53, "magnetisation_T": 0.27, "site_moments_μB": {"Y": 0.03, "Mn": 3.29, "Co": -1.09, "Si": -0.05}, "spin_polarisation_at_fermi_level_percent": -58, "list_of_orders": [{"order": "parallel spins on Mn with Co opposed", "energy_meV_per_magnetic_atom": 0}, {"order": "spins opposed in all of the Co–Mn pairs at 2.81 Å, none of the Mn–Mn pairs at 3.97 Å and all at 6.97 Å", "energy_meV_per_magnetic_atom": 13.9}, {"order": "spins opposed in half of the Co–Mn pairs at 2.81 Å, all of the Mn–Mn pairs at 3.97 Å and all at 6.97 Å", "energy_meV_per_magnetic_atom": 56}]}, "ground_state": {"method": "r²SCAN", "program": "dft", "energy_above_hull_meV_per_atom": 35}, "notes_on_the_results": {"notes": ["By their coarse meshes of k-points, the list's energies can be several meV off.", "The polarisation is averaged over about 0.1 eV, and is negative since it favours the minority spin.", "Spins are opposed in all of the Co–Mn pairs at 2.81 Å and in none of the Co–Co pairs at 3.98 Å.", "This is the lowest state found from nine collinear starts. The list's distances and energies, per Mn or Co atom, are from rougher runs with fewer k-points, on the structure relaxed from parallel spins. With the two compared states relaxed and with the full k-points, the best other state whose large spins aren't parallel lies 14.3 meV per Mn or Co atom higher. The list leaves out further states, from +75 up."]}}